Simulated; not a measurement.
{"molecule": "Fe(O2CH)2", "what": "The cross section and rate for the ionisation of bis(formato)iron by electrons, with its polarisability, in the gas", "formula": "C2H2FeO4", "ligands": {"O2CH": "formato"}, "about": "Each species is calculated as one molecule in vacuum, in its lowest form found. Molecules are chosen to fill series, and some have never been made.", "series": ["The ions of M(O2CH)2, in the gas", "The ions of FeX2, in the gas"], "method": {"structure": "The lowest form found of the neutral, a quintet, from starts that the learned potential OrbMol-v2 proposed. It was relaxed in ωB97X-D3(BJ), in PySCF.", "cross_section": "The binary-encounter-Bethe (BEB) model of Kim and Rudd (Phys. Rev. A 50, 3954), a formula with no fitted constant, on the binding and kinetic energies of Hartree–Fock orbitals from PySCF 2.15.1. Those are in def2-TZVP. The level with the largest share (87%) of the orbital that ωB97X-D3(BJ)'s ion lacks is moved to ωB97M-V's vertical ionisation energy, as is any that lies above that, and the others keep Hartree–Fock's energies, which are often too deep. The rates depend strongly on those levels, so they're rougher than the peak. It's the total over all the ions that a collision gives, but leaves out excitation followed by autoionisation. Orbitals of like energies are listed together. Atoms beyond Ne have that basis uncontracted, and SBKJC core potentials, after Huo and Kim (Chem. Phys. Lett. 319, 576). Ionisation from those cores is left out.", "on_G₀W₀'s_levels": "The same sum, on ωB97X-D3(BJ)'s orbitals in that basis, with their binding energies from PySCF's G₀W₀ (density-fitted, by analytic continuation), and with no level moved. Each estimates a band of the photoelectron spectrum, without spin–orbit coupling, though beyond about 20 eV a real band often breaks up into satellites. Levels that DFT puts deeper than 40 eV only keep DFT's energies, and are marked so. A level's make-up is Löwdin's, in the free atoms' orbitals. Each spin has levels of its own, which only roughly stand for the ion's multiplets.", "dipole_and_polarisability": "ωB97M-V without its VV10 term, in PySCF, with all electrons in x2c-TZVPPall and diffuse functions. The polarisability is the electronic part alone, from the dipole in small static fields."}, "checks_against_measurements": ["On 1 measured peak cross section of a transition metal's compound, BEB on Hartree–Fock's levels is off by 0.30 Å² (2.0%), but that is too few to judge. BEB on G₀W₀'s levels is off by 9.7%.", "The rates, and the cross sections away from the peak, aren't checked.", "On 23 measured first photoelectron bands of transition metals' compounds (mostly closed shells), G₀W₀ is off by a mean of 0.25 eV (2.6%) and at most 0.7 eV, which passes the limit of 5% that was set beforehand. Their deeper levels aren't checked.", "On 16 measured polarisabilities (of hydrides, halides, three metallocenes and OsO4), ωB97M-V is off by a mean of 0.31 Å³ (3.6%), which passes the limit of 6% that was set beforehand, as do its trends. It had no case like this one, so this counts as unchecked."], "vertical_ionisation_energy_eV": {"ωB97M-V": 9.47, "PBE0-D3(BJ)": 9.16, "r²SCAN-D4": 8.62, "B2GP-PLYP-D3(BJ)": 9.51, "CCSD(T)": 9.28}, "Hartree–Fock_orbitals_[binding_eV,kinetic_eV,electrons]": [[12.3, 146.2, 1, "moved to the ionisation energy"], [12.9, 62.4, 4], [13.0, 81.6, 2], [13.5, 66.1, 3], [14.1, 92.3, 1], [14.3, 53.6, 2], [16.7, 76.1, 2], [17.1, 46.2, 2], [17.1, 186.2, 1], [17.8, 75.0, 2], [18.1, 141.9, 1], [18.3, 61.7, 2], [18.4, 194.1, 1], [19.6, 56.6, 3], [20.3, 149.8, 2], [20.6, 111.0, 1], [23.0, 49.1, 4], [36.4, 77.4, 4], [39.7, 67.8, 4], [67.8, 102.0, 1], [69.5, 102.6, 2], [80.9, 104.9, 2], [83.1, 106.0, 1], [110.4, 55.7, 1], [121.0, 56.7, 1], [310.1, 436.1, 4], [559.7, 794.4, 8]], "BEB_cross_section_Å²": {"10 eV": 0.0121, "12 eV": 0.0619, "15 eV": 0.554, "20 eV": 2.17, "30 eV": 5.58, "50 eV": 9.18, "70 eV": 10.6, "100 eV": 11.2, "200 eV": 10.0, "500 eV": 6.55, "1000 eV": 4.16}, "its_peak": {"eV": 104, "Å²": 11.2}, "BEB_rate_coefficient_for_Maxwellian_electrons_m³_per_s": {"kT = 2 eV": {"value": 8.4e-17, "with_the_methods'_highest_and_lowest_ionisation_energies": [8.4e-17, 1e-16]}, "kT = 3 eV": {"value": 9.3e-16, "with_the_methods'_highest_and_lowest_ionisation_energies": [9.2e-16, 1e-15]}, "kT = 5 eV": {"value": 8e-15, "with_the_methods'_highest_and_lowest_ionisation_energies": [8e-15, 8.4e-15]}, "kT = 10 eV": {"value": 5.4e-14, "with_the_methods'_highest_and_lowest_ionisation_energies": [5.4e-14, 5.5e-14]}}, "on_G₀W₀'s_levels": {"G₀W₀_levels_[binding_eV,kinetic_eV,electrons,make-up]": [[9.5, 171.9, 1, "87% Fe 3d"], [11.1, 105.3, 2, "78% O 2p"], [11.7, 88.5, 1, "86% O 2p"], [11.8, 108.3, 1, "52% O 2p, 33% Fe 3d"], [11.9, 66.8, 5, "96% O 2p"], [12.4, 70.1, 1, "68% O 2p"], [12.9, 85.1, 1, "51% O 2p, 20% Fe 3d"], [13.1, 53.4, 1, "62% O 2p"], [13.1, 142.0, 1, "64% Fe 3d, 27% O 2p"], [13.9, 144.2, 2, "54% Fe 3d, 36% O 2p"], [13.9, 176.1, 1, "89% Fe 3d"], [14.2, 153.4, 1, "67% Fe 3d"], [15.8, 46.3, 2, "61% O 2p, 36% C 2p"], [16.0, 52.3, 2, "61% O 2p, 31% C 2p"], [16.6, 63.7, 2, "74% O 2p"], [17.0, 82.3, 2, "59% O 2p, 23% Fe 3d"], [17.4, 59.9, 3, "58% O 2p"], [17.7, 70.9, 1, "54% O 2p"], [20.8, 47.3, 4, "24% C 2p, 22% O 2p"], [30.9, 78.9, 4, "68% O 2s, 27% C 2p"], [34.0, 68.2, 4, "55% O 2s, 24% C 2s"], [62.1, 102.4, 3, "100% Fe 3p", "DFT's"], [67.2, 104.3, 2, "100% Fe 3p", "DFT's"], [68.8, 104.9, 1, "99% Fe 3p", "DFT's"], [97.6, 55.6, 1, "99% Fe 3s", "DFT's"], [102.9, 56.4, 1, "99% Fe 3s", "DFT's"], [283.6, 435.5, 4, "99% C 1s", "DFT's"], [523.4, 793.8, 8, "100% O 1s", "DFT's"]], "BEB_cross_section_Å²": {"10 eV": 0.0109, "12 eV": 0.117, "15 eV": 1.08, "20 eV": 3.32, "30 eV": 7.27, "50 eV": 11.3, "70 eV": 12.8, "100 eV": 13.3, "200 eV": 11.8, "500 eV": 7.64, "1000 eV": 4.84}, "its_peak": {"eV": 100, "Å²": 13.3}, "BEB_rate_coefficient_for_Maxwellian_electrons_m³_per_s": {"kT = 2 eV": 1.5e-16, "kT = 3 eV": 1.5e-15, "kT = 5 eV": 1.2e-14, "kT = 10 eV": 7.2e-14}, "agreement": "Its first level, at 9.46 eV, is within 1% of ωB97M-V's vertical ionisation energy. Its peak is 19% above that on Hartree–Fock's levels, and its rate at kT = 3 eV is 66% above theirs."}, "in_ωB97M-V": {"dipole_moment_D": 0.01, "mean_polarisability_Å³": 8.42}, "atoms_in_ωB97X-D3(BJ)_Å": "Fe 0.000 0.000 0.000; O -0.808 -0.874 -1.702; C -0.097 -1.891 -1.469; O 0.667 -1.911 -0.464; H -0.141 -2.757 -2.141; O 0.869 1.823 0.483; C 0.089 1.888 1.473; O -0.740 0.961 1.688; H 0.131 2.753 2.147", "run_times": ["ωB97X-D3(BJ) relaxations of a neutral species, with its vibrations, and its single points in four functionals and with spin–orbit coupling, and its ions at that structure, its Hartree–Fock orbitals and its dipole in small fields, in PySCF (9 atoms): 1,084 s on 8 vCPUs (AMD EPYC).", "ωB97X-D3(BJ) single points of a neutral and its cation, with the neutral's Hartree–Fock orbitals and G0W0 levels, in PySCF (9 atoms): 183 s on 4 vCPUs (AMD EPYC)."]}